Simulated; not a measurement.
{"series": "Ions by the loss of O from OsOClₙ, in the gas", "what_changes": "the number of Cl ligands, n", "about": "These values are gathered from the members' own records, and the series may have further members that aren't given here. A pair of members is compared in the methods that have both. The methods disagree on it if two put it in opposite orders, each by more than any stated margin, and it's otherwise too close to tell if one is within that margin. Signs are counted likewise. A percentage is null where the mean size is within the margin. Agreement between methods doesn't show that they're right.", "quantities": [{"quantity": "the threshold at 0 K of dissociative attachment, with the electron on what is lost, in eV", "methods_and_checks": ["A threshold is the least energy that an electron has to bring for the parts at rest, with no barrier or resonance calculated, and a negative one means that the step gives out energy. Single points in PySCF, in a triple-zeta basis with diffuse functions (quadruple zeta for CCSD(T)), on ωB97X-D3(BJ) structures, with a shared spin–orbit shift and, unless the value is vertical, zero-point energy. A member may never have been made. Each ion has the lowest form that any start reached. Other isomers weren't searched for, and may lie lower. Thresholds of attachment aren't checked against measurements."], "members": [{"member": "e⁻ + OsO → Os + O⁻", "note": "The methods disagree on the spin of OsO: the triplet is lower in B2GP-PLYP-D3(BJ), by up to 0.03 eV. The relaxed OsO is taken as the singlet in every method. The methods disagree on the spin of OsO: the quintet is lower in PBE0-D3(BJ) and r²SCAN-D4, by up to 0.13 eV. The relaxed OsO is taken as the singlet in every method. Its own record has more doubts."}, {"member": "e⁻ + OsOCl → OsCl + O⁻", "note": "ωB97M-V is 0.36 eV from CCSD(T) for this value, so the main value is unsure.", "ωB97M-V": 4.37, "PBE0-D3(BJ)": 4.54, "r²SCAN-D4": 4.81, "B2GP-PLYP-D3(BJ)": 4.88, "CCSD(T)": 4.74}, {"member": "e⁻ + OsOCl2 → OsCl2 + O⁻", "note": "ωB97M-V is 0.41 eV from CCSD(T) for this value, so the main value is unsure. CCSD(T) is unsure, since its triples move it by 0.67 eV for this value.", "ωB97M-V": 3.92, "PBE0-D3(BJ)": 4.25, "r²SCAN-D4": 4.74, "B2GP-PLYP-D3(BJ)": 4.63, "CCSD(T)": 4.33}, {"member": "e⁻ + OsOCl3 → OsCl3 + O⁻", "ωB97M-V": 3.45, "PBE0-D3(BJ)": 3.68, "r²SCAN-D4": 3.95, "B2GP-PLYP-D3(BJ)": 4.05, "CCSD(T)": 3.76}, {"member": "e⁻ + OsOCl4 → OsCl4 + O⁻", "note": "The methods disagree on the spin of OsCl4: the singlet is lower in B2GP-PLYP-D3(BJ), by up to 0.04 eV. The relaxed OsCl4 is taken as the quintet in every method. ωB97M-V is 0.41 eV from CCSD(T) for this value, so the main value is unsure. Its own record has more doubts.", "ωB97M-V": 2.99, "PBE0-D3(BJ)": 3.12, "r²SCAN-D4": 3.41, "B2GP-PLYP-D3(BJ)": 3.78, "CCSD(T)": 3.41}]}, {"quantity": "the threshold at 0 K of dissociative ionisation, in eV", "methods_and_checks": ["A threshold is the least energy that an electron has to bring for the parts at rest, with no barrier or resonance calculated, and a negative one means that the step gives out energy. Single points in PySCF, in a triple-zeta basis with diffuse functions (quadruple zeta for CCSD(T)), on ωB97X-D3(BJ) structures, with a shared spin–orbit shift and, unless the value is vertical, zero-point energy. A member may never have been made. Each ion has the lowest form that any start reached. Other isomers weren't searched for, and may lie lower. The check that follows covers only the members that are marked as within it. On 16 measured thresholds of dissociative ionisation (of halomethanes, three hydrides and three carbonyls), ωB97M-V is off by a mean of 0.25 eV (2.1%), which passes the limit of 3% that was set beforehand, as do its trends."], "members": [{"member": "e⁻ + OsO → Os⁺ + O + 2 e⁻", "note": "The methods disagree on the spin of OsO: the triplet is lower in B2GP-PLYP-D3(BJ), by up to 0.03 eV. The relaxed OsO is taken as the singlet in every method. The methods disagree on the spin of OsO: the quintet is lower in PBE0-D3(BJ) and r²SCAN-D4, by up to 0.13 eV. The relaxed OsO is taken as the singlet in every method. Its own record has more doubts."}, {"member": "e⁻ + OsOCl → OsCl⁺ + O + 2 e⁻", "note": "CCSD(T) is unsure, since its triples move it by 0.82 eV for this value.", "ωB97M-V": 14.46, "PBE0-D3(BJ)": 14.4, "r²SCAN-D4": 14.93, "B2GP-PLYP-D3(BJ)": 14.86, "CCSD(T)": 14.71}, {"member": "e⁻ + OsOCl3 → OsCl3⁺ + O + 2 e⁻", "ωB97M-V": 13.84, "PBE0-D3(BJ)": 13.79, "r²SCAN-D4": 14.0, "B2GP-PLYP-D3(BJ)": 14.07, "CCSD(T)": 13.97}, {"member": "e⁻ + OsOCl4 → OsCl4⁺ + O + 2 e⁻", "ωB97M-V": 13.59, "PBE0-D3(BJ)": 13.42, "r²SCAN-D4": 13.63, "B2GP-PLYP-D3(BJ)": 13.88, "CCSD(T)": 13.85}]}, {"quantity": "the threshold at 0 K of dissociative attachment, with the electron on what remains, in eV", "methods_and_checks": ["A threshold is the least energy that an electron has to bring for the parts at rest, with no barrier or resonance calculated, and a negative one means that the step gives out energy. Single points in PySCF, in a triple-zeta basis with diffuse functions (quadruple zeta for CCSD(T)), on ωB97X-D3(BJ) structures, with a shared spin–orbit shift and, unless the value is vertical, zero-point energy. A member may never have been made. Each ion has the lowest form that any start reached. Other isomers weren't searched for, and may lie lower. Thresholds of attachment aren't checked against measurements."], "members": [{"member": "e⁻ + OsO → Os⁻ + O", "note": "The methods disagree on the spin of OsO: the triplet is lower in B2GP-PLYP-D3(BJ), by up to 0.03 eV. The relaxed OsO is taken as the singlet in every method. The methods disagree on the spin of OsO: the quintet is lower in PBE0-D3(BJ) and r²SCAN-D4, by up to 0.13 eV. The relaxed OsO is taken as the singlet in every method. Its own record has more doubts.", "ωB97M-V": 4.04, "PBE0-D3(BJ)": 4.03, "r²SCAN-D4": 4.47, "B2GP-PLYP-D3(BJ)": 4.28}, {"member": "e⁻ + OsOCl → OsCl⁻ + O", "note": "CCSD(T) is unsure, since its triples move it by 0.72 eV for this value.", "ωB97M-V": 4.12, "PBE0-D3(BJ)": 4.17, "r²SCAN-D4": 4.54, "B2GP-PLYP-D3(BJ)": 4.51, "CCSD(T)": 4.21}, {"member": "e⁻ + OsOCl3 → OsCl3⁻ + O", "note": "CCSD(T) is unsure, since its triples move it by 0.92 eV for this value.", "ωB97M-V": 1.83, "PBE0-D3(BJ)": 2.19, "r²SCAN-D4": 2.75, "B2GP-PLYP-D3(BJ)": 2.53, "CCSD(T)": 2.1}, {"member": "e⁻ + OsOCl4 → OsCl4⁻ + O", "note": "ωB97M-V is 0.40 eV from CCSD(T) for this value, so the main value is unsure. CCSD(T) is unsure, since its triples move it by 0.96 eV for this value.", "ωB97M-V": 0.25, "PBE0-D3(BJ)": 0.6, "r²SCAN-D4": 1.11, "B2GP-PLYP-D3(BJ)": 1.14, "CCSD(T)": 0.66}]}]}